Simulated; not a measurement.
{"formula": "Y3ZrSb5", "space_group": "P6_3/mcm", "property": "electric field gradients and quadrupole couplings", "method": {"name": "r²SCAN+rVV10", "program": "dft", "known_error": "In our tests on 74 crystals, 83 quadrupole couplings of various elements lay typically 10% from the measured ones, and within 25% four times in five, though small ones can be far off."}, "notes": ["The gradients are for atoms at rest. Vzz is the tensor's principal value of largest size. A coupling is the size of eQVzz/h, for the isotope's tabulated quadrupole moment Q (Stone, IAEA, INDC(NDS)-0833, 2021). A site's number counts its element's sites in the structure's order.", "Spin–orbit coupling is left out, which can move the gradients at and beside Sb. In our tests it moved some heavy elements' by next to nothing, and Bi's in Bi₂Se₃ by over half."], "caution": "Some of these results are doubtful; see the notes after them.", "structure": {"cell": {"a": 9.306, "c": 6.202}, "sites": [["Y", "6g", 0.3821, 0, 0.25], ["Zr", "2b", 0, 0, 0], ["Sb", "4d", "1/3", "2/3", 0], ["Sb", "6g", 0.7313, 0, 0.25]], "relaxed_in": "r²SCAN+rVV10", "starting_structure": "a guess, made by putting other elements into another crystal's structure, and relaxing or resizing it with learned potentials"}, "values": {"sites": {"Y": {"Vzz_1e21_V_per_m2": -1.72, "asymmetry": 0.75}, "Zr": {"Vzz_1e21_V_per_m2": -7.38, "asymmetry": 0.0, "isotope": "91Zr", "quadrupole_coupling_size_MHz": 31.4, "highest_NQR_line_MHz": 9.42}, "Sb1": {"Vzz_1e21_V_per_m2": 30.6, "asymmetry": 0.0, "Vzz_axis": "along c (towards a neighbouring Sb)", "isotope": "121Sb", "quadrupole_coupling_size_MHz": 401, "highest_NQR_line_MHz": 120}, "Sb2": {"Vzz_1e21_V_per_m2": -5.13, "asymmetry": 0.92, "Vzz_axis": "at right angles to c (towards a neighbouring Y)", "isotope": "121Sb", "quadrupole_coupling_size_MHz": 67.4, "highest_NQR_line_MHz": 18.0}}}, "ground_state": {"method": "r²SCAN+rVV10", "program": "dft", "energy_above_hull_meV_per_atom": 105, "magnetic_order": "none"}, "notes_on_the_results": {"notes": ["By Löwdin's projections, Sb1's p orbital along the axis of Vzz holds 0.99 electrons, and the two across it 1.31 each on average; Sb2's p orbital along the axis of Vzz holds 1.27 electrons, and the two across it 1.24 each on average. These counts move charge from anions to cations, so they compare only between sites with like neighbours, and to about 0.03 electron. In our tests such counts followed large changes of a gradient, but not always those of about 10%.", "At Y and Zr, a coarser mesh of k-points may change the gradient by up to a quarter, or by 0.04 × 10²¹ V/m² where it is small.", "Where the asymmetry is near 1, Vzz's sign and axis say little."]}, "run_times": {"this_property": ["r²SCAN+rVV10 single point with electric field gradients, 2 runs (18 atoms): 12 s (216 k-points) and 28 s (490 k-points) on 16 vCPUs (Intel Xeon).", "r²SCAN+rVV10 single point (18 atoms, 216 k-points): 30 s on 16 vCPUs (Intel Xeon).", "Together these used 19 vCPU-minutes."]}}